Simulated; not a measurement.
{"formula": "CsLi6IrO6", "space_group": "R-3m", "property": "relaxed structure and formation energy", "method": {"name": "r²SCAN", "program": "our DFT code", "known_error": "On oxides and halides in our tests, it missed measured formation enthalpies by 0.07 eV per atom and volumes by 1% on average. Its competing phases and elements may have used any of our builds. Put on one zero, their energies agreed within 0.13 meV per atom in nine of ten, but about one magnetic run in fifty ended in another state."}, "notes": ["A learned potential took the relaxation's first steps, and DFT finished it. No distortion of lower symmetry was looked for, except any that an order of spins or orbitals brings, so the crystal may be unstable against one.", "The values with spin–orbit coupling rest on a further run, with no atom moved and the spins started along c. All the others leave it out. In our tests on six compounds, our DFT code and VASP differed by 0.01 eV per atom on average in the coupling's effect on the formation energy.", "The hull is built from a list of measured and predicted phases of these elements, in the same method. Most of those were relaxed by a learned potential and then loosely by DFT, which in a few left the potential's cell as it was.", "In our tests the cohesive energies of 22 transition metals missed by 0.4 eV per atom on average, and a compound carries its elements' errors in proportion.", "The formation energy is relative to bcc Cs, bcc Li, fcc Ir and O₂ molecules.", "Our list of phases has no other structure of this formula, so none was compared.", "Its gap is called direct or indirect in the zone of the magnetic cell, which is twice as large as the crystal's primitive cell and folds its bands.", "The magnetic orders were compared without spin–orbit coupling, which is strong on Ir, and can change which is lowest.", "r²SCAN can choose the wrong magnetic order, or give one to a crystal that really has none."], "caution": "Some of these results are doubtful; see the notes after them.", "values": {"formation_energy_eV_per_atom": -1.715, "energy_above_hull_meV_per_atom": 30, "cohesive_energy_eV_per_atom": 4.17, "band_gap_eV": 0.37, "gap_is_direct": false, "least_direct_gap_eV": 0.39, "density_g_per_cm3": 5.31, "volume_Å3_per_atom": 10.33, "magnetic_order": "antiferromagnetic", "kind_of_order_is_decided_in_this_method": false, "net_moment_μB_per_formula_unit": 0.0, "formation_energy_with_spin_orbit_eV_per_atom": -1.727, "band_gap_with_spin_orbit_eV": 0.38, "dimensions_of_bonding": 3, "is_polar": false, "nearest_neighbours_Å": {"Li–O": 1.93, "Ir–O": 2.01, "Cs–Li": 3.0}, "neighbours": {"Cs": "12 Li at 3.00 Å and 12 O (6 at 3.05 and 6 at 3.11 Å) [distorted CsO₁₂ icosahedron]", "Li": "4 O (2 at 1.93 and 2 at 2.02 Å), 5 Li (2 at 2.43, 1 at 2.69 and 2 at 2.80 Å), 1 Ir at 2.80 Å and 2 Cs at 3.00 Å", "Ir": "6 O at 2.01 Å [IrO₆ octahedron]", "O": "4 Li (2 at 1.93 and 2 at 2.02 Å), 1 Ir at 2.01 Å and 2 Cs at 3.05 and 3.11 Å"}, "shortest_distances_of_other_pairs_Å": {"Cs–Ir": 3.64}, "lowest_mixture_of_other_formulas": [{"formula": "Li6IrO6", "space_group": "R-3", "share_of_atoms": 0.309, "formation_energy_eV_per_atom": -1.767, "structure_is_by_analogy": true}, {"formula": "Li2O", "space_group": "Fm-3m", "share_of_atoms": 0.286, "formation_energy_eV_per_atom": -1.982, "structure_is_from": "the Materials Project"}, {"formula": "Cs3LiIrO4", "space_group": "C2/c", "share_of_atoms": 0.214, "formation_energy_eV_per_atom": -1.475, "structure_is_from": "OQMD"}, {"formula": "Li3IrO4", "space_group": "C2/m", "share_of_atoms": 0.191, "formation_energy_eV_per_atom": -1.658, "structure_is_from": "OQMD"}], "energy_above_that_mixture_meV_per_atom": 30}, "structure": {"cell": {"a": 8.298, "c": 7.275}, "sites": [["Cs", "3a", 0, 0, 0], ["Li", "18g", 0.3377, 0, 0.5], ["Ir", "3b", 0, 0, 0.5], ["O", "18h", 0.1172, 0.8828, 0.6513]], "relaxed_in": "r²SCAN", "before_relaxation": {"source": "a calculated one, made by putting other elements into a structure from the Materials Project or the Crystallography Open Database and relaxing it with the learned potential PET-OMat", "space_group": "R-3m", "cell": {"a": 8.387, "c": 7.328}, "sites": [["Cs", "3a", 0, 0, 0], ["Li", "18g", 0.337, 0, 0.5], ["Ir", "3b", 0, 0, 0.5], ["O", "18h", 0.1176, 0.8824, 0.651]]}}, "notes_on_the_results": {"notes": ["Through its 4 O, Li shares edges with 3 Li and 1 Ir, and corners with 6 Li (Li–O–Li 93 to 136°) and 2 Ir. Through its 6 O, Ir shares edges with 6 Li, and corners with 12 Li. That count leaves out Cs.", "The magnetic order is undecided, since the lowest states are too close to rank with confidence.", "A distortion to a lower symmetry strains the crystal by up to 1.2% and shifts atoms by up to 0.03 Å, which is averaged out in the structure that is given. Before that averaging, Ir has 6 O (2 at 1.96 and 4 at 2.04 Å).", "Spin–orbit coupling changes the gap by at most a third, and on average narrows the direct gaps by under a third of the least one, so the bands are taken not to be inverted by it.", "Without a U, the gap in r²SCAN of a compound with moments on an open d shell can be several times too narrow.", "By the formula's charges, its Ir has four 5d electrons, and in an octahedron spin–orbit coupling usually leaves such an ion with no moment (J = 0). So the real crystal may well have no moments on Ir, and no order of them. In our tests K₂OsBr₆ and Ba₂YIrO₆ kept their moments even with the coupling, though both are really non-magnetic (Warzanowski et al., doi:10.1103/PhysRevB.108.125120, 2023; and Hammerath et al., arXiv:1707.06027, 2017)."]}, "run_times": {"relaxation_and_ground_state": ["The learned potential PET-MAD, first guess at the structure, which DFT may not use (14 atoms): 9 s on 4 vCPUs (Intel Xeon).", "Our DFT code, r²SCAN single point, 7 runs (14 atoms): from 8 s (80 k-points, spin-polarised) to 16 s (100 k-points, spin-polarised, light settings) on 4 vCPUs (Intel Xeon), summing to 81 s.", "Our DFT code, r²SCAN single point, 18 runs (spin-polarised): from 6 s (14 atoms, 432 k-points, light settings) to 1.7 min (56 atoms, 80 k-points, light settings) on 16 vCPUs, summing to 5.6 min.", "Our DFT code, r²SCAN relaxation, 5 runs (spin-polarised): from 12 s (14 atoms, 7×7×7 k-mesh, 7 steps) to 40 s (14 atoms, 270 k-points, 10 steps) on 16 vCPUs, summing to 1.9 min.", "Our DFT code, r²SCAN single point (28 atoms, 5×5×5 k-mesh, spin-polarised, light settings): 8 s on 16 vCPUs (AMD EPYC).", "Our DFT code, r²SCAN single point with band energies, 3 runs (28 atoms, spin-polarised): from 13 s (50 k-points, bands at 16 k-points) to 35 s (168 k-points, bands at 250 k-points) on 16 vCPUs (AMD EPYC), summing to 78 s.", "Our DFT code, r²SCAN+SOC single point with band energies, 2 runs (28 atoms, 50 k-points): 30 s (bands at 16 k-points) and 45 s (with a search for the band edges over many further k-points) on 16 vCPUs.", "Together these used 2.8 vCPU-hours."]}}